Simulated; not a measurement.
{"formula": "LaCeH2Cl4", "space_group": "P-6m2", "property": "electric field gradients and quadrupole couplings", "method": {"name": "r²SCAN+rVV10", "program": "dft", "known_error": "In our tests on 74 crystals, none a known magnet or with a U, 83 quadrupole couplings lay typically 10% from the measured ones, but small ones can be far off, and in four salts with nearly degenerate d orbitals Fe's Mössbauer splittings were mostly 1.6 to 3 times too large."}, "notes": ["The gradients are for atoms at rest. Vzz is the tensor's principal value of largest size. A coupling is the size of eQVzz/h, for the isotope's tabulated quadrupole moment Q (Stone, IAEA, INDC(NDS)-0833, 2021). A site's number counts its element's sites in the structure's order.", "Spin–orbit coupling is left out, which can move the gradients at and beside Ce. In our tests it moved some heavy elements' by next to nothing, and Bi's in Bi₂Se₃ by over half.", "The gradients are those of the magnetic state, whose order, uneven filling of the orbitals or slight distortion can give a site a gradient or an asymmetry that the structure's symmetry forbids. Where it makes a site's atoms differ, the largest is given. An NQR line leaves out the hyperfine field of that order, which would split it.", "Our tests had no ²H.", "The remaining notes are on the crystal's structure and ground state.", "r²SCAN leaves the 4f electron of trivalent Ce at the Fermi level, which can make an insulator a metal. A partly filled 4f shell has several states in r²SCAN, and a calculation can end in one that is up to 0.1 eV per atom above the lowest.", "r²SCAN+rVV10 can choose the wrong magnetic order, or give one to a crystal that really has none."], "caution": "The crystal's structure or ground state is in some doubt; see the notes after the results.", "structure": {"cell": {"a": 4.001, "c": 12.846}, "sites": [["La", "1a", 0, 0, 0], ["Ce", "1b", 0, 0, 0.5], ["H", "1c", "1/3", "2/3", 0], ["H", "1f", "2/3", "1/3", 0.5], ["Cl", "2h", "1/3", "2/3", 0.3631], ["Cl", "2i", "2/3", "1/3", 0.1393]], "relaxed_in": "r²SCAN+rVV10", "starting_structure": "a calculated one from the Open Quantum Materials Database"}, "values": {"sites": {"La": {"Vzz_1e21_V_per_m2": 11.6, "asymmetry": 0.01, "isotope": "139La", "quadrupole_coupling_size_MHz": 57.8, "highest_NQR_line_MHz": 12.4}, "Ce": {"Vzz_1e21_V_per_m2": null}, "H1": {"Vzz_1e21_V_per_m2": -0.44, "asymmetry": 0.0, "isotope": "2H", "quadrupole_coupling_size_MHz": 0.031, "highest_NQR_line_MHz": 0.023}, "H2": {"Vzz_1e21_V_per_m2": -0.42, "asymmetry": 0.03, "isotope": "2H", "quadrupole_coupling_size_MHz": 0.029, "highest_NQR_line_MHz": 0.022}, "Cl1": {"Vzz_1e21_V_per_m2": -0.45, "asymmetry": 0.39, "Vzz_axis": "at 56° to its shortest bond (to Ce)", "isotope": "35Cl", "quadrupole_coupling_size_MHz": 0.894, "highest_NQR_line_MHz": 0.459}, "Cl2": {"Vzz_1e21_V_per_m2": -0.075, "asymmetry": 0.51, "Vzz_axis": "at 47° to the line to its nearest atom, an H", "isotope": "35Cl", "quadrupole_coupling_size_MHz": 0.148, "highest_NQR_line_MHz": 0.077}}}, "ground_state": {"method": "r²SCAN+rVV10", "program": "dft", "energy_above_hull_meV_per_atom": 1, "magnetic_order": "antiferromagnetic", "kind_of_order_is_decided_in_this_method": false}, "notes_on_the_results": {"notes": ["In 10²¹ V/m², Vzz comes out as +12.2 (asymmetry 0.06) at Ce. That isn't given as a value, since the f shell may be partly filled, and this calculation can't be relied on for which of its orbitals are filled.", "By Löwdin's projections, Cl1's p orbital along the axis of Vzz holds 1.80 electrons, and the two across it 1.80 each on average; Cl2's p orbital along the axis of Vzz holds 1.80 electrons, and the two across it 1.80 each on average. These counts move charge from anions to cations, so they compare only between sites with like neighbours, and to about 0.03 electron. In our tests an imbalance of under 0.2 electron followed the gradient poorly.", "The remaining notes are on the crystal's structure and ground state.", "The magnetic order is undecided, since the states that were compared may fill their orbitals differently.", "Beside the open 4f shell of trivalent Ce, the gap in r²SCAN+rVV10 usually opens at the 4f levels, and one of this size was typically a third of HSE06's in our tests."]}, "run_times": {"this_property": ["r²SCAN+rVV10 single point with electric field gradients (32 atoms, 144 k-points, spin-polarised): 3.9 min on 16 vCPUs (Intel Xeon).", "r²SCAN+rVV10 single point (32 atoms, 144 k-points, spin-polarised): 5.9 min on 16 vCPUs (Intel Xeon).", "Together these used 2.6 vCPU-hours."]}}